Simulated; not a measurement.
{"formula": "FeRuPt6", "space_group": "C2/m", "property": "magnetic ground state among collinear orders", "method": {"name": "r²SCAN", "program": "dft", "known_error": "On metals of V to Ni other than oxides and halides in our tests, it told rightly whether a magnet has a net moment or is an antiferromagnet in 82 of 96, made strong magnets' net moments 14% too large on average, and gave moments to 13 of 22 that have no magnetic order. Its competing phases and elements may have used any of our builds. Put on one zero, their energies agreed within 0.13 meV per atom in nine of ten, but about one magnetic run in fifty ended in another state."}, "notes": ["The moments are spins alone, and a site's is that within a sphere whose radius is about 0.4 of its atom's shortest bond.", "A label such as Pt1 counts that element's sites, in the structure's order.", "The values with spin–orbit coupling rest on a further run, with no atom moved and the spins started along c. All the others leave it out.", "r²SCAN puts the magnetic metals Cr, Fe and Co too low in energy beside many of their compounds, so one that has been made can seem unstable, most of all where that element is among its competing phases.", "Plain r²SCAN's moments in the antiferromagnetic metals that we tested were about right where the measured ones are large, but 1 to 2 μB too high where those are about 2 μB or less. Plain r²SCAN also gives moments, small or large, to many metals that have no magnetic order.", "The magnetic orders were compared without spin–orbit coupling, which is strong on Ru, and can change which is lowest."], "caution": "Some of these results are doubtful; see the notes after them.", "values": {"magnetic_order": "antiferromagnetic", "kind_of_order_is_decided_in_this_method": true, "net_moment_μB_per_formula_unit": 0.0, "site_moments_μB": {"Fe": [3.52, -3.52], "Ru": [1.3, -1.3], "Pt1": [0.05, -0.05], "Pt2": [0.06, -0.06]}, "with_spin_orbit": {"sizes_of_spin_moments_μB": {"Fe": 3.5, "Ru": 1.22}}, "without_it_on_the_same_k_points": {"sizes_of_spin_moments_μB": {"Fe": 3.52, "Ru": 1.3}}, "list_of_orders": [{"order": "the ground state's order (spins opposed in all of the Fe–Fe pairs at 3.92 Å, all of the Ru–Ru pairs at 3.92 Å, none of the Fe–Ru pairs at 3.93 Å and half at 4.76 Å)", "energy_meV_per_magnetic_atom": -25}, {"order": "Fe opposed to Ru (spins opposed in none of the Fe–Fe pairs at 3.92 Å, none of the Ru–Ru pairs at 3.92 Å, all of the Fe–Ru pairs at 3.93 Å and all at 4.76 Å)", "energy_meV_per_magnetic_atom": -22}, {"order": "spins opposed in none of the Fe–Fe pairs at 3.92 Å, none of the Ru–Ru pairs at 3.92 Å, all of the Fe–Ru pairs at 3.93 Å and none at 4.76 Å", "energy_meV_per_magnetic_atom": -16.1}, {"order": "parallel spins (1.8 μB on Ru)", "energy_meV_per_magnetic_atom": 0}]}, "structure": {"cell": {"a": 8.76, "b": 3.895, "c": 7.747, "beta": 116.26}, "sites": [["Fe", "2a", 0, 0, 0], ["Ru", "2c", 0, 0, 0.5], ["Pt", "4i", 0.2486, 0, 0.3734], ["Pt", "4i", 0.2467, 0, 0.8742], ["Pt", "4i", 0.4998, 0, 0.7546]], "relaxed_in": "r²SCAN", "starting_structure": "a calculated one from the Alexandria database"}, "ground_state": {"method": "r²SCAN", "program": "dft", "energy_above_hull_meV_per_atom": 63}, "notes_on_the_results": {"notes": ["By their coarse meshes of k-points, the list's energies can be several meV off.", "Spins are parallel out to 3.87 Å, and opposed in all of the Fe–Fe pairs at 3.90 Å and in all of the Ru–Ru pairs at 3.90 Å. The spins form alternating (110) layers, 3.5 Å apart.", "This is the lowest state found from 14 collinear starts. The list's distances and energies, per Fe or Ru atom, are from rougher runs with fewer k-points, on the structure relaxed from parallel spins. With the two compared states relaxed and with the full k-points, this state lies 5.6 meV per Fe or Ru atom below the state whose large Fe spins are parallel. The list leaves out further states, from +8.6 up."]}}